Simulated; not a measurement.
{"formula": "K", "space_group": "Im-3m", "property": "the elastic constants, and the bulk, shear and Young's moduli", "method": {"name": "small strains, starting from the crystal as relaxed in revPBE", "program": "our DFT code", "run_in": "revPBE", "as_run": ["Our DFT code strained the relaxed crystal, in revPBE."], "in_general": "The cell is strained slightly along each independent direction, its atoms are relaxed, and the elastic constants are read from the stresses, in the ground state's own method and magnetic order. The moduli are Hill's means for a dense polycrystal at 0 K. They say how a perfect crystal gives at first, and nothing of when it yields or breaks. Our DFT code, VASP or ABINIT gives the forces and stresses, and our own scripts fit the constants to them. Outside our DFT code they also relax the atoms, and they correct VASP's stress for its cutoff."}, "notes": ["Our DFT code strained the relaxed crystal, in revPBE."], "caution": "Some of these results are doubtful; see the notes after them.", "structure": {"cell": {"a": 5.419}, "sites": [["K", "2a", 0, 0, 0]], "relaxed_in": "revPBE", "starting_structure": "a measured one from the Crystallography Open Database"}, "values": {"bulk_modulus_in_GPa": 3, "shear_modulus_in_GPa": 1, "Young's_modulus_in_GPa": 3}, "notes_on_the_results": {"notes": ["Elastic constants in GPa (atoms relaxed under strains of about 2%): C₁₁ = 3.6, C₁₂ = 2.9, C₄₄ = 2.5.", "A polycrystal, by Hill's mean: bulk modulus 3.1 GPa, shear modulus 1.1 GPa, Young's modulus 3.0 GPa, Poisson's ratio 0.34. The crystal is so anisotropic that the mean is only a rough guide, since Reuss's and Voigt's bounds put the shear modulus between 0.7 and 1.6 GPa."]}, "run_times": {"this_calculation": ["Our DFT code, revPBE relaxation in a fixed cell for the elastic constants, 2 runs (1 atom, 18×18×18 k-mesh, 1 step): 6 s each on 4 vCPUs (AMD EPYC)."]}}